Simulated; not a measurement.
{"material": "amorphous AlTaO₄ on 4H-SiC", "family": "amorphous insulators on GaN and silicon carbide", "design": {"channel": "4H-SiC", "host": "Al", "guest": "Ta", "share": 0.5, "nitrogen": 0}, "what": "band alignment of amorphous AlTaO₄ on 4H-SiC(0001)", "method": "The line-up is the mean of 10 stacks in r²SCAN, and the insulator's edges are the median of 6 vibrating cells in dielectric-dependent PBE0. All were quenched with the learned potential PET-MAD. The channel's edges are HSE06's, with spin–orbit coupling. The code is our DFT code, but for the channel's lattice and spin–orbit shift and the permittivity, which are VASP's. The interfaces are abrupt, with no interlayer. A stack has a gap if r²SCAN gives it over 0.3 eV at its one k-point. The others are averaged in, and the barriers are unsound if they are the majority. The optical permittivity is from r²SCAN in VASP.", "check_against_measurements": {"summary": "Barriers for holes were compared with 18 photoemission values from three groups, mostly of simple oxides on GaN. A change of insulator within one group's values was 0.63 eV off, against 1.03 eV for predicting no change, but among the metal oxides alone it was hardly better than predicting no change. Barriers for electrons failed the same check (1.6 eV off, no better than no change), and oxynitrides, the interface's own dipole and the other properties are unchecked.", "properties": {"barrier for holes": {"bar": "missed, with an error in a change of 0.63 eV, where 0.5 was allowed and predicting no change gives 1.03", "least_change_taken_as_resolved": "0.65 eV"}}, "failed": {"barrier for electrons": "an error in a change of 1.63 eV, against a bar of 0.50 and 1.60 for predicting no change"}}, "known_limit": "Against 12 measured cases on GaN and SiC, ten of this method's conduction edges were within about 0.8 eV, as often high as low. MgO's was about 3 eV too low, and that of an oxide of Al and Ti 1.5 eV too high. So a change in the barrier for electrons between insulators was no better than predicting none.", "caveats": ["By our own rule, a cell is partly crystallised if its cations' strongest Bragg peak is over half a perfect crystal's. Glassy ones have 0.15 to 0.4 of it, and some lie between.", "The hybrid's gaps of these glasses can miss those of real films by about 2 eV either way. Silica's is 9.9 eV against a measured 8.9 (Afanas'ev and Stesmans, 2000), and MgO's barriers on GaN are 2.3 eV for holes and 0.1 for electrons, against a measured 1.2 and 2.8 (Supardan and colleagues, 2019)."], "against_photoemission": "This very pair wasn't compared. In the check's Al₂O₃ on 4H-SiC, the insulator's conduction edge over the channel's valence edge is 0.82 eV below one group's measured value, and the barrier for holes is 0.71 eV above one group's measured value. In the check's Al₂Hf₂O₇ on 4H-SiC, the insulator's conduction edge over the channel's valence edge is 0.24 eV below one group's measured value, and the barrier for holes is 1.01 eV above one group's measured value. This design may miss by another amount.", "percent_of_stacks_with_a_gap": 100.0, "channel_gap_ev": 3.137, "values": {"electron_barrier_ev": 0.514, "hole_barrier_ev": 2.711, "insulator_gap_ev": 6.361, "density_g_cm3": 5.26, "optical_permittivity": 3.216}, "standard_errors_of_sampling": {"electron_barrier_ev": 0.153, "hole_barrier_ev": 0.11, "insulator_gap_ev": 0.176, "density_g_cm3": 0.087, "optical_permittivity": 0.061}, "partly_crystallised_but_counted_with_the_rest": {"stacks": "0 of 10", "cells_of_the_glass": "0 of 6"}, "definitions": "The barrier for holes is the channel's valence edge less the insulator's, and that for electrons is the insulator's conduction edge less the channel's. By our own rule, the glass's valence edge passes over one filled level for every 20 anions, which in oxides usually puts it 0.2 to 0.7 eV under the highest, and with nitrogen can put it further. Its conduction edge passes over up to as many empty levels that are spread over fewer than ten atoms.", "run_times": ["r²SCAN and HSE06 on the channel's crystal in our DFT code (8 atoms): 8 s on 16 vCPUs (Intel Xeon).", "melt, quench and vibrations of the glass with PET-MAD, 6 runs (108 atoms): 1,697 to 1,790 s each on 4 vCPUs (AMD EPYC).", "r²SCAN relaxation of the glass in our DFT code, 6 runs (108 atoms): 125 to 575 s each on 16 vCPUs (AMD EPYC).", "levels of the glass in our DFT code, once with HSE06 and twice with dielectric-dependent PBE0, 6 runs (108 atoms): 189 to 618 s each on 16 vCPUs (AMD EPYC, Intel Xeon).", "melt and quench of the insulator on the channel with PET-MAD, 10 runs (282 atoms): 605 to 2,704 s each on 16 vCPUs (AMD EPYC, Intel Xeon).", "r²SCAN relaxation of the stack in our DFT code, 10 runs (378 atoms): 206 to 705 s each on 16 vCPUs (AMD EPYC, Intel Xeon)."]}